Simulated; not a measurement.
{"formula": "CsHgNbCl6", "space_group": "P312", "property": "Bader charges", "method": {"name": "r²SCAN+rVV10, with Bader's analysis of the density", "program": "our DFT code", "known_error": "In our tests on over 100 crystals, our DFT code's and VASP's mean charges of an element differed by 0.01 e in the median, and by about 0.3 e at most, in perchlorates, where our DFT code's match a calculation with all the electrons."}, "notes": ["A Bader charge is not an oxidation state: in a salt it's usually smaller, and in an alloy it also counts how the atoms share the space.", "Our own script averages the atoms' charges, and gives any maximum of the density on a bond between two like atoms of a non-metal or metalloid to those atoms.", "The values leave out spin–orbit coupling.", "The remaining notes are on the crystal's structure and ground state.", "The gap of a halide in r²SCAN+rVV10 is typically 25 to 35% too narrow, by our tests."], "values": {"mean_charges_e": {"Cs": 0.91, "Hg": 0.18, "Nb": 2.41, "Cl": -0.58}, "mean_basin_volumes_Å3": {"Cs": 38.9, "Hg": 39.5, "Nb": 11.0, "Cl": 31.8}}, "structure": {"cell": {"a": 7.849, "c": 5.963}, "sites": [["Cs", "1a", 0, 0, 0], ["Hg", "1d", "1/3", "2/3", 0.5], ["Nb", "1f", "2/3", "1/3", 0.5], ["Cl", "6l", 0.4198, 0.0849, 0.7276]], "relaxed_in": "r²SCAN+rVV10", "starting_structure": "a calculated one from the Alexandria database"}, "ground_state": {"method": "r²SCAN+rVV10", "program": "our DFT code", "energy_above_hull_meV_per_atom": 124, "magnetic_order": "none"}, "notes_on_the_results": {"notes": ["The basins leave out 12% of the cell, where the density is under 0.001 electrons per bohr³."]}, "run_times": {"this_property": ["Our DFT code, r²SCAN+rVV10 single point with Bader charges (9 atoms, 175 k-points): 29 s on 4 vCPUs (Intel Xeon)."]}}